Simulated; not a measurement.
{"formula": "Sb", "space_group": "R-3m", "property": "the elastic constants, and the bulk, shear and Young's moduli, in a hybrid", "method": {"name": "small strains in a hybrid, starting from the crystal as relaxed in HSEsol", "program": "dft", "run_in": "HSEsol", "as_run": ["The DFT code strained the relaxed crystal in HSEsol. Its stresses are corrected for a coarse k-mesh by runs of r²SCAN. r²SCAN has next to no gap there, so that correction is rough."], "by_quantity": ["bulk modulus: HSEsol, Hill's mean"], "in_general": "The crystal is strained slightly along each independent direction, in the hybrid that relaxed it and its own magnetic order. Each cell's atoms are relaxed on a coarse k-mesh, and r²SCAN's change of stress on a fine one corrects for that, except in a magnetic or correlated insulator, or where a strain nearly closes r²SCAN's gap. The moduli are Hill's means at 0 K. The DFT code relaxes the crystal and each strained cell's atoms, and gives the stresses. Our own scripts combine them and fit the constants."}, "caution": "Some of these results are doubtful; see the notes after them.", "values": {"bulk_modulus_in_GPa": 44, "shear_modulus_in_GPa": 33, "Young's_modulus_in_GPa": 79}, "structure": {"cell": {"a": 4.29, "c": 11.256}, "sites": [["Sb", "6c", 0, 0, 0.2328]], "relaxed_in": "HSEsol", "starting_structure": "a measured one from the Crystallography Open Database"}, "notes_on_the_results": {"notes": ["The DFT code strained the relaxed crystal in HSEsol. Its stresses are corrected for a coarse k-mesh by runs of r²SCAN. r²SCAN has next to no gap there, so that correction is rough.", "Elastic constants in GPa (atoms relaxed under strains of about 2%, x along a and y in the plane of a and b): C₁₁ = 111, C₁₂ = 26.1, C₁₃ = 25.4, C₃₃ = 49.5, C₄₄ = 44.6, C₁₄ = −24.9.", "A polycrystal, by Hill's mean: bulk modulus 44.1 GPa, shear modulus 33.0 GPa, Young's modulus 79.2 GPa, Poisson's ratio 0.20. The crystal is so anisotropic that the mean is only a rough guide, since Reuss's and Voigt's bounds put the shear modulus between 26.6 and 39.4 GPa.", "With 1,000 k-points on the coarse mesh in place of 729, the bulk and shear moduli are 44.1 and 32.8 GPa, and single strains' stiffnesses move by up to 2%.", "Held at the hybrid's lattice and not its own, and with its atoms relaxed, r²SCAN gives a bulk modulus of 46.7 GPa and a shear modulus of 31.5 GPa."], "on_the_method": {"caveats": ["With 1,000 k-points on the coarse mesh in place of 729, the bulk and shear moduli are 44.1 and 32.8 GPa, and single strains' stiffnesses move by up to 2%."]}}, "run_times": {"this_calculation": ["r²SCAN relaxation in a fixed cell for the elastic constants, 5 runs (2 atoms, 19×19×19 k-mesh): from 29 s (4 steps) to 2.4 min (5 steps) on 16 vCPUs (Intel Xeon), summing to 7.0 min.", "HSEsol relaxation in a fixed cell for the elastic constants, 4 runs (2 atoms, 9×9×9 k-mesh): from 98 s (4 steps) to 5.5 min (5 steps) on 16 vCPUs, summing to 12 min.", "r²SCAN single point for the elastic constants, 8 runs (2 atoms): from 5 s (9×9×9 k-mesh) to 8 s (10×10×10 k-mesh) on 4 vCPUs (Intel Xeon), summing to 55 s.", "r²SCAN single point for the elastic constants, 4 runs (2 atoms, 19×19×19 k-mesh): 7 to 16 s each on 16 vCPUs, summing to 53 s.", "HSEsol single point for the elastic constants, 4 runs (2 atoms, 10×10×10 k-mesh): 55 to 91 s each on 16 vCPUs, summing to 5.3 min.", "Together these used 6.7 vCPU-hours."]}}